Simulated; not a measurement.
{"formula": "ZnSc2S4", "space_group": "Fd-3m", "property": "Bader charges", "method": {"name": "r²SCAN, with Bader's analysis of the density", "program": "our DFT code", "known_error": "In our tests on over 100 crystals, our DFT code's and VASP's mean charges of an element differed by 0.01 e in the median, and by about 0.3 e at most, in perchlorates, where our DFT code's match a calculation with all the electrons."}, "notes": ["A Bader charge is not an oxidation state: in a salt it's usually smaller, and in an alloy it also counts how the atoms share the space.", "Our own script averages the atoms' charges, and gives any maximum of the density on a bond between two like atoms of a non-metal or metalloid to those atoms."], "caution": "The crystal's structure or ground state is in some doubt; see the notes after the results.", "values": {"mean_charges_e": {"Zn": 1.02, "Sc": 1.88, "S": -1.2}, "mean_basin_volumes_Å3": {"Zn": 13.6, "Sc": 10.0, "S": 27.7}}, "structure": {"origin_choice": 2, "cell": {"a": 10.491}, "sites": [["Zn", "8a", 0.125, 0.125, 0.125], ["Sc", "16d", 0.5, 0.5, 0.5], ["S", "32e", 0.2545, 0.2545, 0.2545]], "relaxed_in": "r²SCAN", "starting_structure": "a calculated one from the Materials Project"}, "ground_state": {"method": "r²SCAN", "program": "our DFT code", "energy_above_hull_meV_per_atom": 3, "magnetic_order": "none"}, "notes_on_the_results": {"notes": ["The remaining notes are on the crystal's structure and ground state.", "Learned potentials relaxed some other structures of this formula and put them higher, and DFT didn't calculate them, so one may still be lower.", "At its size, the gap in r²SCAN is typically 20 to 40% too narrow, by our tests, and can be under half the real one."]}, "run_times": {"this_property": ["Our DFT code, r²SCAN single point with Bader charges (14 atoms, 5×5×5 k-mesh): 23 s on 4 vCPUs (AMD EPYC)."]}}